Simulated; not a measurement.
{"formula": "BaTbAgTe3", "space_group": "Cmcm", "property": "dielectric response", "method": {"name": "r²SCAN perturbation theory for the field, and r²SCAN+rVV10 finite displacements for the vibrations, at 0 K", "program": "our DFT code", "known_error": "In our tests against measurements, in r²SCAN, electronic permittivities over 5, in transition metals' compounds, were typically 16% too high (12 crystals), and static ones under 20 in those compounds were 13% off (10, mostly measured at room temperature), but no tested crystal had 4f in the core without being an oxide."}, "notes": ["In our tests on crystals that have gaps under 1.5 eV and no Pb or Bi, the electronic permittivity was up to 40% off.", "The indices and the reflectance, at normal incidence, hold well below the gap and above the vibrations, and the polarisability is by Clausius and Mossotti's relation. A single permittivity is a mean over directions, and the single index and the reflectance follow from the mean electronic permittivity. The principal indices are listed lowest first, and the birefringence is their spread.", "Tensors have x along a and y in the plane of a and b, and a Born tensor is that of the atom at its site's listed position, with a row for each direction of the field. An element's sites are numbered in the structure's order.", "The listed frequencies are harmonic, at Γ and transverse, with each degenerate set given once. Stability away from Γ wasn't calculated.", "The values leave out spin–orbit coupling.", "The remaining notes are on the crystal's structure and ground state.", "Tb is calculated as trivalent, with its 4f electrons held in the core, so their moment and levels are left out. Its PAW file is pslibrary's, regenerated with an added f projector that was set by agreement with VASP.", "r²SCAN+rVV10 puts Cu's and Ag's filled d levels too high, so such a compound's gap is typically 0.6 to 1.1 eV too narrow, and can close.", "With spin–orbit coupling a gap in r²SCAN+rVV10 is usually too narrow, so it needn't be nearer the real one than the gap without.", "The ground state's values with spin–orbit coupling are our DFT code's without it, plus the changes that VASP finds in r²SCAN, since our DFT code can't add it with our PAW files that hold 4f electrons in the core."], "caution": "Some of these results are doubtful; see the notes after them.", "structure": {"cell": {"a": 4.503, "b": 14.973, "c": 11.418}, "sites": [["Ag", "4c", 0, 0.4686, 0.25], ["Ba", "4c", 0, 0.755, 0.25], ["Tb", "4a", 0, 0, 0], ["Te", "4c", 0, 0.0799, 0.25], ["Te", "8f", 0, 0.3606, 0.0515]], "relaxed_in": "r²SCAN+rVV10", "starting_structure": "a calculated one from the Open Quantum Materials Database"}, "values": {"static_permittivity": 16.0, "electronic_permittivity": 7.98, "ionic_permittivity": 7.97, "refractive_index": 2.82, "principal_refractive_indices": [2.718, 2.866, 2.886], "birefringence": 0.168, "reflectance_below_the_gap": 0.228, "electronic_polarisability_Å3_per_formula_unit": 32.1, "static_permittivity_tensor": [[17.1, 0, 0], [0, 13.6, 0], [0, 0, 17.2]], "electronic_permittivity_tensor": [[8.33, 0, 0], [0, 7.39, 0], [0, 0, 8.21]], "born_charges_e": [{"site": "Ag", "mean": 0.61, "tensor": [[0.65, 0, 0], [0, 0.52, 0], [0, 0, 0.66]]}, {"site": "Ba", "mean": 2.98, "tensor": [[2.66, 0, 0], [0, 3.54, 0], [0, 0, 2.75]]}, {"site": "Tb", "mean": 3.89, "tensor": [[4.65, 0, 0], [0, 2.59, -0.12], [0, 0.01, 4.43]]}, {"site": "Te1", "mean": -2.46, "tensor": [[-2.01, 0, 0], [0, -2.11, 0], [0, 0, -3.26]]}, {"site": "Te2", "mean": -2.51, "tensor": [[-2.97, 0, 0], [0, -2.27, 0.24], [0, 0.34, -2.29]]}], "infrared_active_frequencies_cm-1": [34, 45, 53, 66, 77, 79, 85, 101, 101, 111, 122, 127, 132, 133, 139, 144], "permittivity_that_each_adds": [0.17, 0.04, 0.1, 0.05, 0.04, 0.8, 1.36, 0.03, 2.66, 1.67, 0.25, 0.23, 0.19, 0.18, 0.0, 0.2], "other_optical_frequencies_cm-1": [40, 42, 49, 54, 65, 69, 75, 92, 96, 100, 105, 114, 127, 128, 132, 133, 138], "highest_polar_longitudinal_frequency_cm-1": 157}, "ground_state": {"method": "r²SCAN+rVV10", "program": "our DFT code", "energy_above_hull_meV_per_atom": 0, "magnetic_order_without_4f_moments": "none"}, "notes_on_the_results": {"notes": ["The least direct gap is only 1.28 eV in r²SCAN+rVV10, whose gaps are usually too narrow, so the electronic permittivity and the figures that grow with it may be too large. In our tests r²SCAN's ε∞ was 7% above measurement in GaAs, but 29% in Cu₂O, whose band edge has d states.", "Of the 7.97 that the ions add to the mean permittivity, 2.66 comes from the vibration at 101 cm⁻¹ (kinetic energy 49% Te, 32% Tb and 18% Ba), 1.67 from that at 111 cm⁻¹ (48% Tb, 40% Te and 12% Ag) and 1.36 from that at 85 cm⁻¹ (69% Ba and 26% Te). The lowest vibration that adds 0.1 or more is at 34 cm⁻¹ (43% Te, 31% Tb and 24% Ba), and adds 0.17. The polar vibrations' mean frequency, weighted by what each adds and taken over inverse squares, is 89 cm⁻¹.", "The lowest optical vibration's kinetic energy is 43% Te, 31% Tb and 24% Ba, and the highest one's 44% Te, 29% Ag and 26% Tb.", "The structure's symmetry forbids piezoelectricity.", "The remaining notes are on the crystal's structure and ground state.", "The ground state's band edges weren't searched for again with spin–orbit coupling, so its gap with that may be too wide."]}, "run_times": {"this_property": ["Our DFT code, r²SCAN+rVV10 finite-difference Γ-point phonons with their ground state (12 atoms, 81 k-points): 6.9 min on 16 vCPUs (AMD EPYC).", "Our DFT code, r²SCAN DFPT permittivity and Born charges with their ground state (12 atoms, 81 k-points, 768-point k-mesh for the field's response in a reduced basis): 11 min on 16 vCPUs (AMD EPYC).", "Together these used 4.8 vCPU-hours."]}}